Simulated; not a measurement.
{"material": "amorphous Ge₅₉Ba₂₂Al₁₃Ti₆ oxide", "family": "optical oxide films and glasses", "design": {"base": "Ge", "second": "Ti", "second_percent": 6, "third": "Al", "third_percent": 13, "fourth": "Ba", "fourth_percent": 22}, "nominal_atomic_percent": {"Al": 4.79, "Ba": 8.1, "Ge": 21.73, "O": 63.17, "Ti": 2.21}, "method": "One cell of this glass, which learned potentials quenched from the melt and DFT then relaxed. One cell's values scatter about the glass's. Springs kept the hot anions from pairing. So fast a quench leaves more disorder than a real glass has, and the composition may really crystallise or unmix. VASP then calculated the cells in r²SCAN+rVV10 at one k-point, without spin. A cell counts as relaxed if no force is over 0.15 eV/Å. A learned potential proposes how the ions follow a strain or a field, and directions in which it slides are pinned. That can leave one cell's modulus a fifth too high. The moduli are Voigt's averages, an upper bound. Neighbours are counted within 1.32 times the cation's usual distance to its three nearest anions, and their means are over the cations. The mean bond length averages each kind of bond's median. The formation energy is from the elements' crystals and molecules, whose runs had their own cutoff and k-meshes, with no correction. The electrons' responses are plain r²SCAN's. The spectrum is of independent electrons on a finer mesh, with the empty bands raised by HSE06's shift. Tauc's line is fitted where α is 30,000 to 200,000 per cm, and no gap is given where it ends well below the cells' lowest transitions. The index is at 633 nm, from ε∞ in a finite field, with that spectrum's dispersion.", "check_against_measurements": {"summary": "Against measurements on dense films and bulk glasses of oxides and oxynitrides, this method's mean error, and its root-mean-square error in a change, were: density 1% low and 5% (45 cases); Young's modulus 18% low and 21% (29 cases); index 1% high and 3% (34 cases); dielectric constant κ 3% low and 37% (76 cases); Tauc gap 13% low and 23% (31 cases, and 1 with no value). Over amorphous materials of all sorts, they were 1% high and 2% for 50 bond lengths, and 1% high and 13% for 53 coordination numbers. No formation energy or thermal conductivity was compared.", "properties": {"density": {"bar": "met", "least_change_taken_as_resolved": "12%"}, "Young's modulus": {"bar": "missed, with an error in a change of 21% (23% among films), against a bar of 11% and 64% for predicting no change", "least_change_taken_as_resolved": "26%"}, "refractive index": {"bar": "missed, with an error in a change of 4.1% among films, against a bar of 3.5% and 19% for predicting no change", "least_change_taken_as_resolved": "7%"}, "dielectric constant κ": {"bar": "missed, with an error in a change of 37% (45% among films), against a bar of 15% and 90% for predicting no change", "least_change_taken_as_resolved": "57%"}, "Tauc gap": {"bar": "missed, with an error in a change of 23%, against a bar of 9% and 39% for predicting no change", "least_change_taken_as_resolved": "26%"}, "mean bond length": {"bar": "missed, with an error in a change of 2.7% among films, against a bar of 2% and 22% for predicting no change", "least_change_taken_as_resolved": "4%"}, "mean coordination number": {"bar": "missed, with an error in a change of 13% (15% among films), against a bar of 10% and 69% for predicting no change", "least_change_taken_as_resolved": "17%"}}}, "atoms_in_the_cell": {"Al": 4, "Ba": 8, "Ge": 22, "O": 62, "Ti": 2}, "density_g_per_cm3": 4.139, "youngs_modulus_gpa": 48.276, "mean_coordination": 4.917, "mean_bond_length_angstrom": 2.149, "formation_energy_ev_per_atom": -2.296, "static_dielectric_constant": 8.511, "refractive_index": 1.708, "tauc_gap_ev": 4.875, "bulk_modulus_gpa": 35.168, "shear_modulus_gpa": 18.988, "electronic_dielectric_constant": 2.85, "hse06_gap_between_levels_at_gamma_ev": 4.274, "failures": [], "structure_from_the_learned_potential": {"cubic_cell_side_angstrom": 11.639, "positions_angstrom": {"Al": [[5.839, 0.255, 3.701], [3.959, 2.498, 0.397], [4.577, 11.466, 6.668], [5.014, 2.972, 3.115]], "Ba": [[5.822, 6.429, 4.483], [8.002, 10.043, 6.612], [7.84, 0.781, 0.058], [9.59, 3.539, 9.438], [2.447, 0.879, 3.516], [4.264, 10.377, 9.702], [1.419, 4.755, 4.952], [11.466, 8.462, 1.1]], "Ge": [[1.552, 11.132, 7.062], [4.542, 9.525, 2.154], [1.552, 1.132, 11.031], [10.312, 8.482, 8.979], [3.276, 8.582, 6.861], [2.091, 4.0, 10.113], [6.532, 9.122, 11.536], [11.084, 0.204, 1.571], [6.053, 6.294, 10.05], [9.123, 4.994, 1.847], [8.134, 3.146, 5.756], [3.623, 5.648, 7.969], [11.115, 11.609, 9.309], [8.63, 6.928, 11.201], [9.166, 7.319, 3.988], [4.967, 3.556, 6.044], [6.21, 4.268, 0.875], [11.563, 10.172, 4.495], [10.417, 2.648, 3.376], [6.596, 1.67, 7.964], [0.564, 6.225, 8.643], [2.189, 7.967, 3.773]], "O": [[10.409, 10.716, 0.51], [2.001, 6.389, 3.196], [7.25, 10.088, 1.359], [6.686, 10.483, 10.467], [9.46, 8.528, 2.745], [1.862, 9.433, 7.51], [2.921, 4.113, 8.587], [0.203, 10.955, 2.913], [1.762, 6.06, 7.379], [5.129, 2.557, 7.431], [4.031, 3.169, 4.626], [7.768, 8.183, 4.602], [5.898, 0.063, 7.848], [4.693, 11.204, 2.497], [9.954, 1.393, 2.193], [10.143, 6.538, 5.199], [9.323, 7.906, 7.708], [1.024, 11.306, 10.199], [0.549, 8.563, 4.061], [1.009, 5.396, 10.147], [5.748, 8.6, 3.026], [8.917, 2.853, 4.242], [7.368, 2.175, 9.378], [7.859, 5.914, 9.984], [9.79, 6.073, 0.592], [4.776, 9.162, 0.455], [5.69, 2.756, 0.186], [10.105, 10.194, 5.304], [7.565, 6.316, 6.516], [0.278, 2.506, 4.166], [0.177, 0.326, 7.71], [7.235, 10.827, 4.014], [1.031, 2.564, 10.126], [5.662, 5.668, 0.005], [5.201, 5.406, 8.853], [10.157, 10.207, 8.862], [3.039, 0.31, 7.397], [7.749, 1.633, 6.579], [8.382, 5.927, 3.122], [6.57, 3.914, 5.378], [10.653, 5.61, 8.198], [7.484, 7.724, 0.58], [1.295, 10.976, 5.328], [9.119, 4.122, 6.803], [9.695, 8.165, 10.604], [4.605, 9.699, 6.859], [10.148, 1.158, 10.022], [3.797, 7.442, 8.077], [0.893, 1.104, 1.03], [5.663, 4.513, 2.513], [4.15, 5.117, 6.343], [3.698, 2.469, 2.091], [5.974, 8.029, 10.049], [2.864, 9.107, 2.589], [4.778, 0.343, 5.075], [10.522, 4.136, 2.389], [3.289, 1.077, 11.169], [3.1, 3.91, 11.47], [6.278, 1.808, 3.155], [3.191, 7.886, 5.246], [0.318, 7.899, 9.179], [7.996, 4.047, 0.891]], "Ti": [[7.531, 9.395, 3.01], [9.205, 6.127, 6.818]]}}, "structure_relaxed_by_dft": {"cubic_cell_side_angstrom": 11.602, "positions_angstrom": {"Al": [[5.909, 0.272, 3.667], [3.898, 2.479, 0.426], [4.556, 11.459, 6.645], [5.014, 2.956, 3.099]], "Ba": [[5.756, 6.408, 4.432], [7.929, 10.013, 6.591], [7.772, 0.821, 0.109], [9.556, 3.559, 9.482], [2.459, 0.753, 3.492], [4.197, 10.398, 9.703], [1.541, 4.645, 4.895], [11.437, 8.398, 1.057]], "Ge": [[1.499, 11.134, 7.009], [4.575, 9.517, 2.143], [1.483, 1.167, 10.987], [10.255, 8.461, 8.917], [3.23, 8.596, 6.928], [2.055, 4.054, 10.184], [6.523, 9.095, 11.462], [11.015, 0.142, 1.554], [6.071, 6.295, 9.916], [9.073, 4.964, 1.838], [8.111, 3.137, 5.759], [3.603, 5.641, 7.95], [11.037, 11.591, 9.252], [8.611, 6.899, 11.151], [9.131, 7.28, 4.01], [4.957, 3.559, 6.032], [6.138, 4.277, 0.813], [11.505, 9.99, 4.442], [10.4, 2.599, 3.354], [6.562, 1.686, 7.978], [0.554, 6.22, 8.614], [2.275, 7.921, 3.775]], "O": [[10.345, 10.634, 0.464], [2.348, 6.322, 3.224], [7.259, 10.032, 1.331], [6.629, 10.506, 10.44], [9.462, 8.472, 2.744], [1.845, 9.486, 7.595], [3.003, 4.145, 8.726], [0.174, 10.815, 2.873], [1.733, 5.948, 7.345], [5.102, 2.589, 7.443], [4.036, 3.134, 4.612], [7.723, 8.154, 4.581], [5.833, 0.094, 7.866], [4.771, 11.206, 2.437], [9.884, 1.328, 2.202], [10.111, 6.487, 5.212], [9.221, 7.885, 7.677], [1.001, 11.298, 10.124], [0.577, 8.397, 3.961], [1.009, 5.477, 10.169], [5.764, 8.598, 3.038], [8.93, 2.857, 4.262], [7.342, 2.202, 9.385], [7.87, 5.895, 9.9], [9.77, 6.042, 0.587], [4.763, 9.107, 0.446], [5.618, 2.745, 0.154], [10.062, 9.947, 5.284], [7.513, 6.288, 6.456], [0.32, 2.431, 4.107], [0.129, 0.396, 7.649], [7.314, 10.821, 3.966], [0.964, 2.626, 10.116], [5.58, 5.627, 11.472], [5.294, 5.463, 8.631], [10.091, 10.189, 8.778], [2.979, 0.409, 7.22], [7.699, 1.619, 6.57], [8.34, 5.893, 3.121], [6.554, 3.911, 5.344], [10.587, 5.613, 8.23], [7.436, 7.66, 0.566], [1.257, 10.815, 5.289], [9.066, 4.101, 6.845], [9.667, 8.151, 10.561], [4.57, 9.702, 6.931], [10.088, 1.161, 10.023], [3.657, 7.436, 8.169], [0.858, 1.071, 1.037], [5.593, 4.514, 2.457], [4.071, 5.091, 6.306], [3.692, 2.389, 2.123], [6.004, 8.036, 9.956], [2.896, 9.162, 2.651], [4.859, 0.3, 5.046], [10.478, 4.074, 2.335], [3.229, 1.096, 11.115], [2.972, 3.898, 0.002], [6.318, 1.835, 3.118], [3.178, 7.91, 5.313], [0.316, 7.915, 9.099], [7.933, 4.055, 0.844]], "Ti": [[7.567, 9.364, 2.985], [9.144, 6.096, 6.818]]}}, "run_times": ["melt and quench on the learned potential PET-MAD-S 1.6 (with VASP's single points, to correct its pressure), 6 runs (98 to 103 atoms): 8,155 to 11,718 s each on 4 vCPUs (AMD EPYC).", "r²SCAN+rVV10 relaxation in VASP, 6 runs (98 to 103 atoms): 1,591 to 5,415 s each on 16 vCPUs (AMD EPYC).", "r²SCAN response to a field in VASP, 4 runs (98 to 103 atoms): 2,145 to 3,955 s each on 16 vCPUs (AMD EPYC, Intel Xeon).", "r²SCAN+rVV10 force constants in VASP, 4 runs (98 to 103 atoms): 1,260 to 2,560 s each on 16 vCPUs (AMD EPYC, Intel Xeon).", "r²SCAN+rVV10 elastic constants in VASP, 6 runs (98 to 103 atoms): 1,905 to 5,343 s each on 16 vCPUs (AMD EPYC, Intel Xeon).", "HSE06 levels in VASP, 4 runs (98 to 103 atoms): 334 to 547 s each on 16 vCPUs (AMD EPYC, Intel Xeon).", "r²SCAN optical spectrum in VASP, 4 runs (98 to 103 atoms): 1,056 to 2,341 s each on 16 vCPUs (AMD EPYC, Intel Xeon)."]}